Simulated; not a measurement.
{"formula": "LiSi2N3", "space_group": "Cmc2_1", "property": "point defect", "of": {"defect": "interstitial Li"}, "method": {"name": "HSE06 supercell at one k-point, with the atoms held where r²SCAN left them after a search in PBEsol, and corrected for its size", "program": "VASP 6.6.1, with our DFT code for the band gap and the permittivities, and pydefect 0.10.1 for the correction"}, "notes": ["Charges from +1 to −3 were calculated, in a supercell of 96 atoms whose images lie 10.6 Å apart. There, at one mean-value k-point, away from Γ, VASP relaxed eleven defect structures with PBEsol, and then, with r²SCAN, the best at each charge that the defect held. A relaxation stops, often at its first step in the second functional, once it is predicted to gain under 4 meV more in the first or 8 meV in the second, and that gain is counted. One that runs out of steps may have up to 50 meV left. The size correction (after Kumagai and Oba) uses a static permittivity of 7.7 to 9.5 by axis.", "Only its likeliest places were calculated, so a lower one may have been missed. Only the nearest neighbours are listed, so longer bonds may be left out.", "The remaining notes are on the crystal's structure and ground state.", "The gap in r²SCAN is typically 20 to 30% too narrow, by our tests."], "caution": "Some of these results are doubtful; see the notes after them.", "values": {"host_band_gap_eV": 6.51, "stable_charges": [1], "further_charges_may_be_stable": true, "transition_levels": []}, "structure": {"cell": {"a": 9.206, "b": 5.286, "c": 4.778}, "sites": [["Li", "4a", 0, 0.159, 0], ["Si", "8b", 0.1658, 0.3366, 0.4875], ["N", "4a", 0, 0.2255, 0.5666], ["N", "8b", 0.1981, 0.3606, 0.126]], "relaxed_in": "r²SCAN", "starting_structure": "a calculated one from the Materials Project"}, "ground_state": {"method": "r²SCAN", "program": "our DFT code", "energy_above_hull_meV_per_atom": 0, "magnetic_order": "none"}, "notes_on_the_results": {"notes": ["VASP then ran HSE06 on four of the defect's structures and on the perfect cell, with the atoms held. Those are the states that were stable in r²SCAN or might become so, and the hybrid hasn't tested any other charge. The valence-band top is the perfect cell's highest level, moved by r²SCAN's step from its k-point to the true top, and the gap of 6.5 eV is HSE06's by our DFT code.", "The study in r²SCAN has these doubts. A charge more negative than 0 would be unusual for this defect, and isn't counted. Whether a charge more negative than +1 is stable isn't known, since that turns on an energy that this method can't give. The hybrid ran only on its structures, so a level beside a charge of −1 isn't settled here either.", "As the Fermi level rises through the gap, the defect's charge seems to go from +1 to −1, then −2. (+1/−1) isn't settled: at a charge of 0, the search for a trapped electron found only one that has at most a quarter of its orbital on any one atom, and whose depth this method can't give. Such a carrier can still be a small polaron that one atom shares with its neighbours. By r²SCAN or r²SCAN+rVV10, with the self-interaction taken out, most that we examined had over two thirds of their orbital on seven atoms. Whatever that state's energy, the charges +1 and −1 cross 5.23 eV above the valence-band top and 1.28 eV below the conduction-band bottom, so the donor level is at least that deep. The charge of −1 may not be stable at all, since the state at a charge of 0 may lie lower. (−1/−2) isn't settled, and came out 6.11 eV above the valence-band top and 0.39 eV below the conduction-band bottom.", "Counting from the valence-band top, the study from r²SCAN's energies, in the same gap, has (+1/−1) unsettled at 5.28 eV; (−1/−2) at 6.10 eV. Not all of that study's levels are settled.", "At a charge of +1, it has 3 N at 1.85 to 2.05 Å and 2 Li at 2.07 to 2.20 Å. At a charge of −1, it has 5 N at 1.96 to 2.27 Å, 2 Li at 2.12 to 2.31 Å and 2 Si at 2.33 to 2.38 Å, and one Si atom has moved 0.8 Å off its site. At a charge of −2, with one unpaired electron and 45% of the atoms' spin on one Si and two N, it has 5 N at 1.91 to 2.26 Å and 1 Li at 2.12 Å, and one Si atom has moved 0.9 Å off its site.", "At a charge of −1 or −2 the defect has more electrons than its kind usually holds. The extra electrons may be trapped on the host's atoms beside it, and no run shows whether they would be lower if trapped far away.", "HSE06 often makes so wide a gap too narrow, by a few tenths of an eV or, in the widest, by over 2 eV, so levels may lie further from one edge or both than is given, and one just inside the true gap may be missed."], "on_the_method": {"known_error": "This sort of defect wasn't checked systematically, but donors' levels deeper than 0.1 eV were 0.3 eV from measured ones on average, and anion vacancies' 0.5 eV."}}, "run_times": {"this_property": ["Our DFT code, r²SCAN single point (12 atoms, 96 k-points): 4 s on 4 vCPUs (Intel Xeon 6975P-C).", "Our DFT code, HSE06 single point with band energies (12 atoms, 48 k-points, bands at 6 k-points): 32 s on 16 vCPUs (AMD EPYC).", "Our DFT code, r²SCAN single point with band energies (12 atoms, 216 k-points, bands at 4 k-points): 13 s on 4 vCPUs (Intel Xeon).", "Our DFT code, r²SCAN DFPT Γ-point phonons, permittivity and Born charges with their ground state (12 atoms, 96 k-points, further k-points of its own for the field's response): 46 s on 4 vCPUs (Intel Xeon 6975P-C).", "pydefect, finite-size charge corrections, 25 runs: 2 to 4 s each on 4 vCPUs, summing to 62 s.", "Its runs, timed or not, include those on the perfect crystal, and the semilocal search for the defect's structures."]}}